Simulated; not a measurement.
{"formula": "Sc6SnSe4", "space_group": "Cmcm", "property": "electric field gradients and quadrupole couplings", "method": {"name": "r²SCAN", "program": "dft", "known_error": "In our tests on 74 crystals, none a known magnet or with a U, 83 quadrupole couplings lay typically 10% from the measured ones, but small ones can be far off, and in four salts with nearly degenerate d orbitals Fe's Mössbauer splittings were mostly 1.6 to 3 times too large."}, "notes": ["The gradients are for atoms at rest. Vzz is the tensor's principal value of largest size. A coupling is the size of eQVzz/h, for the isotope's tabulated quadrupole moment Q (Stone, IAEA, INDC(NDS)-0833, 2021). A site's number counts its element's sites in the structure's order.", "Spin–orbit coupling is left out, which can move the gradients at and beside Sn. In our tests it moved some heavy elements' by next to nothing, and Bi's in Bi₂Se₃ by over half.", "The gradients are those of the magnetic state, whose order, uneven filling of the orbitals or slight distortion can give a site a gradient or an asymmetry that the structure's symmetry forbids. Where it makes a site's atoms differ, the largest is given. An NQR line leaves out the hyperfine field of that order, which would split it."], "caution": "Some of these results are doubtful; see the notes after them.", "structure": {"cell": {"a": 3.877, "b": 12.606, "c": 19.411}, "sites": [["Sc", "4a", 0, 0, 0], ["Sc", "4c", 0, 0.158, 0.25], ["Sc", "8f", 0, 0.2626, 0.6013], ["Sc", "8f", 0, 0.4534, 0.1647], ["Sn", "4c", 0, 0.8309, 0.25], ["Se", "8f", 0, 0.0897, 0.1231], ["Se", "8f", 0, 0.3587, 0.0388]], "relaxed_in": "r²SCAN", "starting_structure": "a calculated one from the Alexandria database"}, "values": {"sites": {"Sc1": {"Vzz_1e21_V_per_m2": -1.37, "asymmetry": 0.04, "Vzz_axis": "towards a neighbouring Se", "isotope": "45Sc", "quadrupole_coupling_size_MHz": 7.27, "highest_NQR_line_MHz": 1.56}, "Sc2": {"Vzz_1e21_V_per_m2": 1.27, "asymmetry": 0.27, "Vzz_axis": "along b", "isotope": "45Sc", "quadrupole_coupling_size_MHz": 6.75, "highest_NQR_line_MHz": 1.44}, "Sc3": {"Vzz_1e21_V_per_m2": 0.52, "asymmetry": 0.74, "Vzz_axis": "towards a neighbouring Se", "isotope": "45Sc", "quadrupole_coupling_size_MHz": 2.76, "highest_NQR_line_MHz": 0.557}, "Sc4": {"Vzz_1e21_V_per_m2": -0.84, "asymmetry": 0.31, "Vzz_axis": "at 74° to its shortest bond (to Se)", "isotope": "45Sc", "quadrupole_coupling_size_MHz": 4.46, "highest_NQR_line_MHz": 0.946}, "Sn": {"Vzz_1e21_V_per_m2": -3.8, "asymmetry": 0.52}, "Se1": {"Vzz_1e21_V_per_m2": -3.22, "asymmetry": 0.35}, "Se2": {"Vzz_1e21_V_per_m2": -1.72, "asymmetry": 0.73}}}, "ground_state": {"method": "r²SCAN", "program": "dft", "energy_above_hull_meV_per_atom": 40, "magnetic_order": "antiferromagnetic", "kind_of_order_is_decided_in_this_method": false}, "notes_on_the_results": {"notes": ["At Sn, Se1 and Se2, a coarser mesh of k-points may change the gradient by up to a quarter, or by 0.04 × 10²¹ V/m² where it is small.", "The remaining notes are on the crystal's structure and ground state.", "The magnetic order is undecided, since the lowest states are too close to rank with confidence. DFT often gives a metal weak moments that the real one lacks, so this one's may not be real.", "In its magnetic order, a distortion shifts atoms by up to 0.02 Å, which is averaged out in the structure that is given."]}, "run_times": {"this_property": ["r²SCAN single point with electric field gradients, 2 runs (44 atoms, spin-polarised): 12 min (80 k-points) and 22 min (112 k-points) on 16 vCPUs (Intel Xeon)."]}}